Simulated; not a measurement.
{"series": "Ions by the loss of F from CoH₃₋ₙFₙ, in the gas", "what_changes": "the number of H ligands that F replaces, n", "about": "These values are gathered from the members' own records, and the series may have further members that aren't given here. A pair of members is compared in the methods that have both. The methods disagree on it if two put it in opposite orders, each by more than any stated margin, and it's otherwise too close to tell if one is within that margin. Signs are counted likewise. A percentage is null where the mean size is within the margin. Agreement between methods doesn't show that they're right.", "quantities": [{"quantity": "the threshold at 0 K of dissociative attachment, with the electron on what is lost, in eV", "methods_and_checks": ["A threshold is the least energy that an electron has to bring for the parts at rest, with no barrier or resonance calculated, and a negative one means that the step gives out energy. Single points in PySCF, in a triple-zeta basis with diffuse functions (quadruple zeta for CCSD(T)), on ωB97X-D3(BJ) structures, with a shared spin–orbit shift and, unless the value is vertical, zero-point energy. A member may never have been made. Each ion has the lowest form that any start reached. Other isomers weren't searched for, and may lie lower. Thresholds of attachment aren't checked against measurements."], "members": [{"member": "e⁻ + CoH2F → CoH2 + F⁻", "note": "The methods disagree on the spin of CoH2F: the quintet is lower in PBE0-D3(BJ), by up to 0.18 eV. The relaxed CoH2F is taken as the singlet in every method. CCSD(T) is unsure, since its triples move it by 0.61 eV for this value. Its own record has more doubts.", "ωB97M-V": -0.08, "PBE0-D3(BJ)": -0.23, "r²SCAN-D4": 0.48, "B2GP-PLYP-D3(BJ)": -0.01, "CCSD(T)": 0.25}, {"member": "e⁻ + CoHF2 → CoHF + F⁻", "note": "In the reference determinant of CCSD(T), CoHF2 is a mixture of spins (⟨S²⟩ is 2.26, against 2.00 for a pure triplet), which makes CCSD(T) and B2GP-PLYP-D3(BJ) less sure.", "ωB97M-V": 0.23, "PBE0-D3(BJ)": 0.35, "r²SCAN-D4": 0.92, "B2GP-PLYP-D3(BJ)": -0.03, "CCSD(T)": 0.44}, {"member": "e⁻ + CoF3 → CoF2 + F⁻", "ωB97M-V": -0.43, "PBE0-D3(BJ)": -0.22, "r²SCAN-D4": 0.39, "B2GP-PLYP-D3(BJ)": -0.58, "CCSD(T)": -0.22}], "agreement": {"margin": 0.05, "all methods": {"on_each_member's_sign": {"agree": 0, "disagree": 2, "too_close_to_tell": 1}, "on_each_pair's_order": {"agree": 1, "disagree": 0, "too_close_to_tell": 2}}, "PBE0-D3(BJ) against ωB97M-V": {"on_each_member's_sign": {"agree": 3, "disagree": 0}, "on_each_pair's_order": {"agree": 2, "disagree": 0, "too_close_to_tell": 1}, "mean_difference": 0.06, "mean_absolute_difference_as_percent_of_the_mean_size": 64.9, "mean_absolute_difference_in_changes_between_members_as_percent_of_their_mean_size": 54.5}, "r²SCAN-D4 against ωB97M-V": {"on_each_member's_sign": {"agree": 1, "disagree": 2}, "on_each_pair's_order": {"agree": 3, "disagree": 0}, "mean_difference": 0.69, "mean_absolute_difference_as_percent_of_the_mean_size": 279.7, "mean_absolute_difference_in_changes_between_members_as_percent_of_their_mean_size": 39.4}, "B2GP-PLYP-D3(BJ) against ωB97M-V": {"on_each_member's_sign": {"agree": 1, "disagree": 0, "too_close_to_tell": 2}, "on_each_pair's_order": {"agree": 2, "disagree": 0, "too_close_to_tell": 1}, "mean_difference": -0.113, "mean_absolute_difference_as_percent_of_the_mean_size": 64.9, "mean_absolute_difference_in_changes_between_members_as_percent_of_their_mean_size": 50.0}, "CCSD(T) against ωB97M-V": {"on_each_member's_sign": {"agree": 2, "disagree": 1}, "on_each_pair's_order": {"agree": 3, "disagree": 0}, "mean_difference": 0.25, "mean_absolute_difference_as_percent_of_the_mean_size": 101.4, "mean_absolute_difference_in_changes_between_members_as_percent_of_their_mean_size": 18.2}}}, {"quantity": "the threshold at 0 K of dissociative ionisation, in eV", "methods_and_checks": ["A threshold is the least energy that an electron has to bring for the parts at rest, with no barrier or resonance calculated, and a negative one means that the step gives out energy. Single points in PySCF, in a triple-zeta basis with diffuse functions (quadruple zeta for CCSD(T)), on ωB97X-D3(BJ) structures, with a shared spin–orbit shift and, unless the value is vertical, zero-point energy. A member may never have been made. Each ion has the lowest form that any start reached. Other isomers weren't searched for, and may lie lower. The check that follows covers only the members that are marked as within it. On 16 measured thresholds of dissociative ionisation (of halomethanes, three hydrides and three carbonyls), ωB97M-V is off by a mean of 0.25 eV (2.1%), which passes the limit of 3% that was set beforehand, as do its trends."], "members": [{"member": "e⁻ + CoH2F → CoH2⁺ (rearranged) + F + 2 e⁻", "note": "CoH2⁺ has 1 new H–H contact at a bonding distance (0.79 Å). So this value isn't comparable with an intact ion's. The methods disagree on the spin of CoH2F: the quintet is lower in PBE0-D3(BJ), by up to 0.18 eV. The relaxed CoH2F is taken as the singlet in every method. ωB97M-V is 0.48 eV from CCSD(T) for this value, so the main value is unsure. Its own record has more doubts.", "ωB97M-V": 10.58, "PBE0-D3(BJ)": 10.42, "r²SCAN-D4": 11.31, "B2GP-PLYP-D3(BJ)": 10.42, "CCSD(T)": 11.06}, {"member": "e⁻ + CoHF2 → CoHF⁺ + F + 2 e⁻", "note": "In the reference determinant of CCSD(T), CoHF2 is a mixture of spins (⟨S²⟩ is 2.26, against 2.00 for a pure triplet), which makes CCSD(T) and B2GP-PLYP-D3(BJ) less sure. In ωB97M-V, CoHF⁺ is a mixture of spins (⟨S²⟩ is 2.19, against 2.00 for a pure triplet), and no energy is corrected for that.", "ωB97M-V": 14.08, "PBE0-D3(BJ)": 14.02, "r²SCAN-D4": 14.36, "B2GP-PLYP-D3(BJ)": 14.05, "CCSD(T)": 14.19}, {"member": "e⁻ + CoF3 → CoF2⁺ + F + 2 e⁻", "ωB97M-V": 14.16, "PBE0-D3(BJ)": 14.02, "r²SCAN-D4": 14.2, "B2GP-PLYP-D3(BJ)": 14.11, "CCSD(T)": 14.28}], "agreement": {"margin": 0.05, "all methods": {"on_each_member's_sign": {"agree": 3, "disagree": 0}, "on_each_pair's_order": {"agree": 2, "disagree": 1}}, "PBE0-D3(BJ) against ωB97M-V": {"on_each_member's_sign": {"agree": 3, "disagree": 0}, "on_each_pair's_order": {"agree": 2, "disagree": 0, "too_close_to_tell": 1}, "mean_difference": -0.12, "mean_absolute_difference_as_percent_of_the_mean_size": 0.9, "mean_absolute_difference_in_changes_between_members_as_percent_of_their_mean_size": 2.8}, "r²SCAN-D4 against ωB97M-V": {"on_each_member's_sign": {"agree": 3, "disagree": 0}, "on_each_pair's_order": {"agree": 2, "disagree": 1}, "mean_difference": 0.35, "mean_absolute_difference_as_percent_of_the_mean_size": 2.7, "mean_absolute_difference_in_changes_between_members_as_percent_of_their_mean_size": 19.3}, "B2GP-PLYP-D3(BJ) against ωB97M-V": {"on_each_member's_sign": {"agree": 3, "disagree": 0}, "on_each_pair's_order": {"agree": 3, "disagree": 0}, "mean_difference": -0.08, "mean_absolute_difference_as_percent_of_the_mean_size": 0.6, "mean_absolute_difference_in_changes_between_members_as_percent_of_their_mean_size": 3.6}, "CCSD(T) against ωB97M-V": {"on_each_member's_sign": {"agree": 3, "disagree": 0}, "on_each_pair's_order": {"agree": 3, "disagree": 0}, "mean_difference": 0.237, "mean_absolute_difference_as_percent_of_the_mean_size": 1.8, "mean_absolute_difference_in_changes_between_members_as_percent_of_their_mean_size": 10.3}}}, {"quantity": "the threshold at 0 K of dissociative attachment, with the electron on what remains, in eV", "methods_and_checks": ["A threshold is the least energy that an electron has to bring for the parts at rest, with no barrier or resonance calculated, and a negative one means that the step gives out energy. Single points in PySCF, in a triple-zeta basis with diffuse functions (quadruple zeta for CCSD(T)), on ωB97X-D3(BJ) structures, with a shared spin–orbit shift and, unless the value is vertical, zero-point energy. A member may never have been made. Each ion has the lowest form that any start reached. Other isomers weren't searched for, and may lie lower. Thresholds of attachment aren't checked against measurements."], "members": [{"member": "e⁻ + CoH2F → CoH2⁻ + F", "note": "The methods disagree on the spin of CoH2F: the quintet is lower in PBE0-D3(BJ), by up to 0.18 eV. The relaxed CoH2F is taken as the singlet in every method. ωB97M-V is 0.42 eV from CCSD(T) for this value, so the main value is unsure. Its own record has more doubts.", "ωB97M-V": 1.8, "PBE0-D3(BJ)": 1.63, "r²SCAN-D4": 2.11, "B2GP-PLYP-D3(BJ)": 1.78, "CCSD(T)": 2.22}, {"member": "e⁻ + CoHF2 → CoHF⁻ + F", "note": "In the reference determinant of CCSD(T), CoHF2 is a mixture of spins (⟨S²⟩ is 2.26, against 2.00 for a pure triplet), which makes CCSD(T) and B2GP-PLYP-D3(BJ) less sure. In the reference determinant of B2GP-PLYP-D3(BJ), CoHF⁻ is a mixture of spins (⟨S²⟩ is 2.42, against 2.00 for a pure triplet), which makes B2GP-PLYP-D3(BJ) less sure.", "ωB97M-V": 1.92, "PBE0-D3(BJ)": 2.03, "r²SCAN-D4": 2.37, "B2GP-PLYP-D3(BJ)": 1.9, "CCSD(T)": 2.21}, {"member": "e⁻ + CoF3 → CoF2⁻ + F", "note": "In the reference determinant of CCSD(T), CoF2⁻ is a mixture of spins (⟨S²⟩ is 2.35, against 2.00 for a pure triplet), which makes CCSD(T) and B2GP-PLYP-D3(BJ) less sure.", "ωB97M-V": 0.96, "PBE0-D3(BJ)": 1.16, "r²SCAN-D4": 1.57, "B2GP-PLYP-D3(BJ)": 1.1, "CCSD(T)": 1.23}], "agreement": {"margin": 0.05, "all methods": {"on_each_member's_sign": {"agree": 3, "disagree": 0}, "on_each_pair's_order": {"agree": 2, "disagree": 0, "too_close_to_tell": 1}}, "PBE0-D3(BJ) against ωB97M-V": {"on_each_member's_sign": {"agree": 3, "disagree": 0}, "on_each_pair's_order": {"agree": 3, "disagree": 0}, "mean_difference": 0.0467, "mean_absolute_difference_as_percent_of_the_mean_size": 10.3, "mean_absolute_difference_in_changes_between_members_as_percent_of_their_mean_size": 38.5}, "r²SCAN-D4 against ωB97M-V": {"on_each_member's_sign": {"agree": 3, "disagree": 0}, "on_each_pair's_order": {"agree": 3, "disagree": 0}, "mean_difference": 0.457, "mean_absolute_difference_as_percent_of_the_mean_size": 29.3, "mean_absolute_difference_in_changes_between_members_as_percent_of_their_mean_size": 31.3}, "B2GP-PLYP-D3(BJ) against ωB97M-V": {"on_each_member's_sign": {"agree": 3, "disagree": 0}, "on_each_pair's_order": {"agree": 3, "disagree": 0}, "mean_difference": 0.0333, "mean_absolute_difference_as_percent_of_the_mean_size": 3.8, "mean_absolute_difference_in_changes_between_members_as_percent_of_their_mean_size": 16.7}, "CCSD(T) against ωB97M-V": {"on_each_member's_sign": {"agree": 3, "disagree": 0}, "on_each_pair's_order": {"agree": 2, "disagree": 0, "too_close_to_tell": 1}, "mean_difference": 0.327, "mean_absolute_difference_as_percent_of_the_mean_size": 20.9, "mean_absolute_difference_in_changes_between_members_as_percent_of_their_mean_size": 15.6}}}]}